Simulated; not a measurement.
{"formula": "YHfCu4", "space_group": "P4/mmm", "property": "optical response and colour of a metal", "method": {"name": "r²SCAN", "program": "dft", "known_error": "In our tests on 21 metals, its reflectance near 633 nm missed the measured one by 4 percentage points in the median, but by 19 to 28 in copper, TiN and AuAl₂, and in an earlier test by 38 in VN."}, "notes": ["The spectrum is that of independent particles, without local fields or spin–orbit coupling. The free electrons' damping isn't calculated, but taken as 0.1 eV. The transitions between bands are smeared by 0.1 eV, and their lifetimes, which would smooth peaks and dips, are left out.", "A reflectance is a flat surface's at normal incidence, and the colour is that of its mirror reflection in daylight. They and ε are means over polarisations. The film is free-standing and has that mean ε, and the sunlight is AM1.5G. The sphere is far smaller than the wavelength, and a value for a range is a mean over photon energy.", "r²SCAN puts the filled d bands of Cu too high, so any transitions from them begin too low, in a true metal by some tenths of an eV.", "The lowest plasmon is taken as the first energy at which ε₁ rises through zero with an ε₂ under 2, or under 5 if that zero is sharp. The strongest peak of energy loss can lie far higher. Over 8 eV ε₁ often grazes zero, so the plasmon can be many eV wide, and another zero could have counted. Its energy hasn't been tested against measurement."], "structure": {"cell": {"a": 3.351, "c": 8.598}, "sites": [["Y", "1a", 0, 0, 0], ["Hf", "1d", 0.5, 0.5, 0.5], ["Cu", "2g", 0, 0, 0.336], ["Cu", "2h", 0.5, 0.5, 0.1949]], "relaxed_in": "r²SCAN", "starting_structure": "a calculated one from the Open Quantum Materials Database"}, "values": {"unscreened_plasma_energy_of_free_electrons_eV": 3.72, "least_unscreened_plasma_energy_over_polarisations_eV": 2.23, "polarisation_of_plasmon_and_onset": "across c", "lowest_plasmon_eV": 12.33, "interband_onset_eV": null, "reflectance_percent": {"450 nm": 47, "550 nm": 50, "633 nm": 53, "650 nm": 52}, "permittivity_at_633_nm": {"ε1": 4.1, "ε2": 22}, "interband_ε2": {"0.5 eV": 27, "0.75 eV": 22, "1 eV": 24, "1.25 eV": 26, "1.5 eV": 19, "2 eV": 22, "3 eV": 12, "5 eV": 11}, "colour_CIELAB": {"L*": 76, "a*": 2, "b*": 5, "C*": 5}, "sunlight_absorbed_by_an_opaque_piece_percent": 48, "daylight_through_a_10_nm_film_percent": 25, "width_of_hyperbolic_range_eV": 0.0, "absorption_of_a_small_sphere_in_water_um2_per_um3": {"400 to 700 nm": 14, "700 to 1350 nm": 5.7}, "mean_interband_ε2_from_800_to_2500_nm": 24}, "ground_state": {"method": "r²SCAN", "program": "dft", "energy_above_hull_meV_per_atom": 85, "magnetic_order": "none"}, "notes_on_the_results": {"notes": ["The free electrons' plasma energy is 3.72 eV (4.3 across c and 2.2 along c). The plasmon is given for light polarised across c, where the crystal conducts best. That polarisation's ε₁ first rises through zero at 1.00 eV, but with an ε₂ of 21 that is too damped to count as a plasmon. The lowest zero that is sharp, or has little loss, is the plasmon at 12.33 eV.", "Up to 8 eV, the mean ε₂ of the transitions between bands has local peaks of 30 at 1.2 eV, 22 at 1.9 eV and 14 at 4.0 eV. For light polarised across c, the ε₂ of the transitions between bands is already over 1 at 0.3 eV, the lowest energy that is looked at, so no onset is given. A clear window, in which it stays under 1 just above the plasmon, is looked for only where the plasmon lies under 5 eV.", "The absorption of a small sphere of it in water has no strong, clear peak between 0.5 and 5 eV, but rises to 51 μm² per μm³ by 5 eV. The sphere's plasmon needs ε₁ near −3.5 and a small ε₂.", "From 2.65 eV to 3.57 eV, ε₁ is negative for one polarisation and positive for another, and that is the widest of several such stretches. But to count as hyperbolic it has to be larger in size than ε₂ in both, and no such range is 0.05 eV wide. Within that stretch it comes nearest at 2.96 eV, where ε is 5.1 + 11i across c and −8.8 + 15i along c."]}, "run_times": {"this_property": ["r²SCAN single point with independent-particle optics (6 atoms, 588 k-points, 147-point k-mesh for the optics, 98 bands, k·p interpolation between the k-points): 28 s on 4 vCPUs (Intel Xeon)."]}}